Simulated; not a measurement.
{"material": "amorphous Si₆₅Al₂₀Ca₁₅ oxide", "family": "silicate glasses and oxynitrides", "design": {"base": "Si", "second": "Ca", "second_percent": 15, "third": "Al", "third_percent": 20, "fourth": null, "fourth_percent": 0, "nitrogen": 0}, "nominal_atomic_percent": {"Al": 7.27, "Ca": 5.45, "O": 63.64, "Si": 23.64}, "method": "One cell of this glass, which learned potentials quenched from the melt and DFT then relaxed. One cell's values scatter about the glass's. Springs kept the hot anions from pairing. So fast a quench leaves more disorder than a real glass has, and the composition may really crystallise or unmix. VASP then calculated the cells in r²SCAN+rVV10 at one k-point, without spin. A cell counts as relaxed if no force is over 0.15 eV/Å. A learned potential proposes how the ions follow a strain or a field, and directions in which it slides are pinned. That can leave one cell's modulus a fifth too high. The moduli are Voigt's averages, an upper bound. Neighbours are counted within 1.32 times the cation's usual distance to its three nearest anions, and their means are over the cations. The mean bond length averages each kind of bond's median. The formation energy is from the elements' crystals and molecules, whose runs had their own cutoff and k-meshes, with no correction. The electrons' responses are plain r²SCAN's. The spectrum is of independent electrons on a finer mesh, with the empty bands raised by HSE06's shift. Tauc's line is fitted where α is 30,000 to 200,000 per cm, and no gap is given where it ends well below the cells' lowest transitions. The index is at 633 nm, from ε∞ in a finite field, with that spectrum's dispersion.", "check_against_measurements": {"summary": "Against measurements on dense films and bulk glasses of oxides and oxynitrides, this method's mean error, and its root-mean-square error in a change, were: density 1% low and 5% (45 cases); Young's modulus 18% low and 21% (29 cases); index 1% high and 3% (34 cases); dielectric constant κ 3% low and 37% (76 cases); Tauc gap 13% low and 23% (31 cases, and 1 with no value). Over amorphous materials of all sorts, they were 1% high and 2% for 50 bond lengths, and 1% high and 13% for 53 coordination numbers. No formation energy or thermal conductivity was compared.", "properties": {"density": {"bar": "met", "least_change_taken_as_resolved": "12%"}, "Young's modulus": {"bar": "missed, with an error in a change of 21% (23% among films), against a bar of 11% and 64% for predicting no change", "least_change_taken_as_resolved": "26%"}, "refractive index": {"bar": "missed, with an error in a change of 4.1% among films, against a bar of 3.5% and 19% for predicting no change", "least_change_taken_as_resolved": "7%"}, "dielectric constant κ": {"bar": "missed, with an error in a change of 37% (45% among films), against a bar of 15% and 90% for predicting no change", "least_change_taken_as_resolved": "45%"}, "Tauc gap": {"bar": "missed, with an error in a change of 23%, against a bar of 9% and 39% for predicting no change", "least_change_taken_as_resolved": "26%"}, "mean bond length": {"bar": "missed, with an error in a change of 2.7% among films, against a bar of 2% and 22% for predicting no change", "least_change_taken_as_resolved": "4%"}, "mean coordination number": {"bar": "missed, with an error in a change of 13% (15% among films), against a bar of 10% and 69% for predicting no change", "least_change_taken_as_resolved": "17%"}}}, "atoms_in_the_cell": {"Al": 8, "Ca": 5, "O": 65, "Si": 24}, "density_g_per_cm3": 2.45, "youngs_modulus_gpa": 65.377, "mean_coordination": 4.216, "mean_bond_length_angstrom": 1.775, "formation_energy_ev_per_atom": -3.076, "bulk_modulus_gpa": 39.926, "shear_modulus_gpa": 26.639, "failures": [], "structure_from_the_learned_potential": {"cubic_cell_side_angstrom": 11.33, "positions_angstrom": {"Al": [[0.328, 1.348, 6.369], [10.081, 2.038, 2.549], [1.358, 0.628, 3.436], [11.13, 3.295, 8.744], [1.3, 0.728, 9.28], [5.724, 2.357, 7.936], [2.627, 6.326, 8.378], [0.361, 7.523, 7.261]], "Ca": [[5.283, 6.284, 6.273], [2.498, 7.921, 5.066], [9.679, 10.616, 4.128], [8.062, 6.578, 3.457], [4.282, 10.92, 6.322]], "O": [[1.634, 10.256, 3.318], [1.442, 0.404, 7.53], [2.038, 1.593, 2.195], [8.191, 3.005, 5.446], [0.909, 4.506, 4.861], [10.302, 3.552, 3.356], [8.882, 0.849, 7.865], [11.205, 11.037, 5.819], [7.704, 2.625, 0.326], [4.271, 6.972, 8.517], [2.491, 3.362, 6.55], [1.501, 2.533, 9.039], [10.473, 6.874, 10.985], [10.92, 2.64, 7.181], [5.992, 8.928, 8.93], [3.586, 8.902, 10.112], [3.409, 6.154, 1.773], [1.285, 1.813, 4.921], [2.978, 3.76, 1.126], [1.815, 9.234, 0.767], [7.376, 7.292, 7.315], [7.948, 7.055, 0.747], [4.013, 2.165, 8.204], [4.077, 10.398, 0.856], [8.297, 6.384, 9.528], [10.08, 6.93, 7.6], [4.277, 6.593, 4.326], [0.995, 5.018, 2.324], [3.387, 8.456, 2.815], [5.859, 11.108, 2.676], [9.624, 2.69, 9.713], [2.968, 4.666, 8.725], [11.155, 4.817, 9.497], [3.059, 3.437, 3.822], [0.171, 7.898, 5.4], [2.391, 9.828, 6.105], [5.812, 7.211, 2.224], [7.1, 5.431, 5.109], [0.398, 9.211, 7.76], [6.542, 9.35, 0.867], [8.523, 1.481, 3.175], [10.942, 0.494, 9.563], [3.878, 0.498, 4.368], [10.395, 6.084, 3.738], [5.443, 8.77, 6.337], [6.158, 1.789, 4.365], [5.522, 7.273, 10.894], [10.984, 0.671, 3.073], [1.159, 7.016, 9.139], [10.267, 2.459, 0.878], [0.813, 7.884, 2.885], [2.334, 11.189, 10.3], [8.333, 0.479, 10.361], [1.973, 6.743, 6.834], [1.587, 5.74, 11.275], [6.11, 3.795, 6.958], [7.73, 9.91, 7.241], [4.641, 2.051, 2.271], [9.506, 8.423, 3.635], [8.461, 4.894, 7.316], [6.229, 0.802, 7.171], [6.014, 0.531, 0.123], [6.523, 2.24, 9.442], [9.066, 4.771, 0.181], [8.129, 0.392, 5.428]], "Si": [[6.446, 7.745, 0.788], [7.058, 1.473, 10.714], [6.615, 8.751, 7.423], [8.958, 6.292, 10.986], [7.472, 4.267, 6.171], [7.708, 0.172, 6.998], [4.829, 8.014, 9.608], [7.746, 1.751, 4.533], [10.887, 7.657, 3.944], [1.892, 9.022, 2.367], [4.244, 7.049, 2.808], [5.064, 1.003, 3.448], [1.997, 3.318, 5.031], [9.47, 1.005, 9.359], [2.919, 9.977, 11.135], [9.186, 3.179, 11.319], [8.639, 6.39, 7.925], [0.403, 6.115, 10.243], [2.222, 5.172, 1.294], [2.792, 3.2, 8.156], [5.631, 10.684, 1.136], [1.016, 10.271, 6.773], [3.164, 2.695, 2.328], [11.315, 4.735, 3.546]]}}, "structure_relaxed_by_dft": {"cubic_cell_side_angstrom": 11.303, "positions_angstrom": {"Al": [[0.279, 1.37, 6.342], [10.075, 1.971, 2.52], [1.32, 0.548, 3.455], [11.092, 3.337, 8.712], [1.297, 0.773, 9.262], [5.703, 2.339, 7.94], [2.633, 6.346, 8.322], [0.358, 7.515, 7.199]], "Ca": [[5.267, 6.304, 6.267], [2.488, 7.982, 5.007], [9.591, 10.544, 4.108], [8.014, 6.504, 3.43], [4.253, 10.919, 6.382]], "O": [[1.68, 10.156, 3.364], [1.381, 0.434, 7.513], [2.026, 1.467, 2.197], [8.2, 3.023, 5.418], [0.916, 4.495, 4.841], [10.333, 3.471, 3.333], [8.872, 0.871, 7.865], [11.148, 11.027, 5.785], [7.69, 2.67, 0.347], [4.275, 6.984, 8.497], [2.521, 3.315, 6.486], [1.485, 2.568, 8.993], [10.494, 6.898, 10.989], [10.878, 2.683, 7.15], [6.0, 8.945, 8.925], [3.585, 8.911, 10.096], [3.494, 5.952, 1.795], [1.238, 1.792, 4.883], [2.866, 3.63, 1.045], [1.766, 9.285, 0.731], [7.367, 7.28, 7.326], [7.955, 7.06, 0.763], [3.989, 2.137, 8.189], [4.066, 10.383, 0.881], [8.328, 6.378, 9.528], [10.074, 6.879, 7.54], [4.259, 6.6, 4.334], [0.989, 5.006, 2.292], [3.327, 8.33, 2.69], [5.826, 11.049, 2.745], [9.594, 2.726, 9.689], [2.973, 4.679, 8.626], [11.146, 4.838, 9.498], [3.013, 3.395, 3.744], [0.164, 7.89, 5.337], [2.37, 9.832, 6.132], [5.81, 7.168, 2.226], [7.076, 5.43, 5.126], [0.341, 9.194, 7.73], [6.535, 9.336, 0.902], [8.5, 1.474, 3.148], [10.923, 0.527, 9.579], [3.873, 0.536, 4.435], [10.35, 6.031, 3.714], [5.447, 8.784, 6.337], [6.15, 1.833, 4.348], [5.522, 7.27, 10.874], [10.934, 0.57, 3.037], [1.174, 7.028, 9.096], [10.257, 2.415, 0.855], [0.724, 7.864, 2.788], [2.372, 11.22, 10.254], [8.318, 0.511, 10.373], [1.985, 6.779, 6.78], [1.647, 5.772, 11.243], [6.094, 3.748, 6.943], [7.761, 9.889, 7.22], [4.617, 2.001, 2.255], [9.416, 8.356, 3.623], [8.423, 4.865, 7.339], [6.223, 0.789, 7.181], [6.026, 0.549, 0.206], [6.473, 2.233, 9.458], [9.102, 4.786, 0.232], [8.115, 0.417, 5.419]], "Si": [[6.445, 7.731, 0.801], [7.036, 1.496, 10.735], [6.625, 8.748, 7.419], [8.983, 6.303, 10.988], [7.451, 4.253, 6.174], [7.709, 0.181, 6.99], [4.832, 8.024, 9.593], [7.737, 1.77, 4.512], [10.821, 7.615, 3.897], [1.847, 8.974, 2.314], [4.239, 6.964, 2.789], [5.048, 1.006, 3.481], [1.984, 3.283, 4.982], [9.449, 1.035, 9.364], [2.918, 9.997, 11.107], [9.182, 3.195, 0.003], [8.633, 6.37, 7.917], [0.441, 6.14, 10.226], [2.229, 5.096, 1.268], [2.788, 3.196, 8.101], [5.618, 10.662, 1.189], [0.973, 10.266, 6.765], [3.12, 2.605, 2.276], [11.294, 4.699, 3.52]]}}, "run_times": ["melt and quench on the learned potential PET-MAD-S 1.6 (with VASP's single points, to correct its pressure), 6 runs (99 to 104 atoms): 6,568 to 9,669 s each on 4 vCPUs (AMD EPYC).", "r²SCAN+rVV10 relaxation in VASP, 6 runs (99 to 104 atoms): 301 to 1,063 s each on 16 vCPUs (AMD EPYC, Intel Xeon).", "r²SCAN response to a field in VASP, 4 runs (99 to 104 atoms): 768 to 3,261 s each on 16 vCPUs (AMD EPYC, Intel Xeon).", "r²SCAN response to a field in VASP (again, by damped steps, as the Born charges had missed their sum rule) (102 atoms): 1,684 s on 16 vCPUs (Intel Xeon).", "r²SCAN+rVV10 force constants in VASP, 4 runs (99 to 104 atoms): 548 to 1,252 s each on 16 vCPUs (AMD EPYC, Intel Xeon).", "r²SCAN+rVV10 elastic constants in VASP, 5 runs (99 to 104 atoms): 828 to 1,751 s each on 16 vCPUs (AMD EPYC, Intel Xeon).", "HSE06 levels in VASP, 4 runs (99 to 104 atoms): 127 to 315 s each on 16 vCPUs (AMD EPYC, Intel Xeon).", "r²SCAN optical spectrum in VASP, 4 runs (99 to 104 atoms): 637 to 753 s each on 16 vCPUs (AMD EPYC).", "r²SCAN+rVV10 elastic constants in VASP, with no result: 1,093 s on 16 vCPUs (AMD EPYC)."]}